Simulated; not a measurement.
{"formula": "Mg2Cu6Ga5", "space_group": "Pm-3", "property": "electric field gradients and quadrupole couplings", "method": {"name": "r²SCAN", "program": "dft", "known_error": "In our tests on 74 crystals, 83 quadrupole couplings of various elements lay typically 10% from the measured ones, and within 25% four times in five, though small ones can be far off."}, "notes": ["The gradients are for atoms at rest. Vzz is the tensor's principal value of largest size. A coupling is the size of eQVzz/h, for the isotope's tabulated quadrupole moment Q (Stone, IAEA, INDC(NDS)-0833, 2021). A site's number counts its element's sites in the structure's order."], "caution": "Some of these results are doubtful; see the notes after them.", "structure": {"cell": {"a": 8.201}, "sites": [["Mg", "6f", 0.3186, 0, 0.5], ["Cu", "6e", 0.2247, 0, 0], ["Cu", "12k", 0.5, 0.2428, 0.3356], ["Ga", "1b", 0.5, 0.5, 0.5], ["Ga", "6g", 0.1633, 0.5, 0], ["Ga", "8i", 0.218, 0.218, 0.218]], "relaxed_in": "r²SCAN", "starting_structure": "a calculated one from the Materials Project"}, "values": {"sites": {"Mg": {"Vzz_1e21_V_per_m2": -1.64, "asymmetry": 0.51, "isotope": "25Mg", "quadrupole_coupling_size_MHz": 7.89, "highest_NQR_line_MHz": 2.26}, "Cu1": {"Vzz_1e21_V_per_m2": -0.87, "asymmetry": 0.24, "Vzz_axis": "along ⟨100⟩", "isotope": "63Cu", "quadrupole_coupling_size_MHz": 4.65, "highest_NQR_line_MHz": 2.35}, "Cu2": {"Vzz_1e21_V_per_m2": -0.51, "asymmetry": 0.19, "Vzz_axis": "at 32° to its shortest bond (to Ga)", "isotope": "63Cu", "quadrupole_coupling_size_MHz": 2.74, "highest_NQR_line_MHz": 1.38}, "Ga1": {"Vzz_1e21_V_per_m2": 0.0}, "Ga2": {"Vzz_1e21_V_per_m2": 4.6, "asymmetry": 0.39, "isotope": "69Ga", "quadrupole_coupling_size_MHz": 19.0, "highest_NQR_line_MHz": 9.74}, "Ga3": {"Vzz_1e21_V_per_m2": -9.68, "asymmetry": 0.0, "isotope": "69Ga", "quadrupole_coupling_size_MHz": 40.0, "highest_NQR_line_MHz": 20.0}}}, "ground_state": {"method": "r²SCAN", "program": "dft", "energy_above_hull_meV_per_atom": 0, "magnetic_order": "none"}, "notes_on_the_results": {"notes": ["At Cu2, a coarser mesh of k-points changes the gradient by 16%.", "By Löwdin's projections, Cu1's d orbitals hold 9.72 electrons, and dxy + dx²−y² − (dxz + dyz)/2 − dz² is −0.04, with z along the axis of Vzz; Cu2's d orbitals hold 9.74 electrons, and dxy + dx²−y² − (dxz + dyz)/2 − dz² is +0.01, with z along the axis of Vzz. These counts move charge from anions to cations, so they compare only between sites with like neighbours, and to about 0.03 electron. A positive imbalance makes Vzz more positive, but uneven p orbitals, which aren't counted, often outweigh it.", "At Mg, Ga2 and Ga3, a coarser mesh of k-points may change the gradient by up to a quarter, or by 0.04 × 10²¹ V/m² where it is small."]}, "run_times": {"this_property": ["r²SCAN single point with electric field gradients, 2 runs (39 atoms): 23 s (5×5×5 k-mesh) and 39 s (250 k-points) on 16 vCPUs (AMD EPYC).", "r²SCAN single point (39 atoms, 250 k-points): 75 s on 16 vCPUs (AMD EPYC).", "Together these used 37 vCPU-minutes."]}}